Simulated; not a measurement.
{"formula": "CaPd2Bi", "space_group": "Pmmn", "property": "optical response and colour of a metal", "method": {"name": "r²SCAN", "program": "dft", "known_error": "In our tests on 21 metals, its reflectance near 633 nm missed the measured one by 4 percentage points in the median, but by 19 to 28 in copper, TiN and AuAl₂, and in an earlier test by 38 in VN."}, "notes": ["The spectrum is that of independent particles, without local fields or spin–orbit coupling. The free electrons' damping isn't calculated, but taken as 0.1 eV. The transitions between bands are smeared by 0.1 eV, and their lifetimes, which would smooth peaks and dips, are left out.", "A reflectance is a flat surface's at normal incidence, and the colour is that of its mirror reflection in daylight. They and ε are means over polarisations. The film is free-standing and has that mean ε, and the sunlight is AM1.5G. The sphere is far smaller than the wavelength, and a value for a range is a mean over photon energy.", "The lowest plasmon is taken as the first energy at which ε₁ rises through zero with an ε₂ under 2, or under 5 if that zero is sharp. The strongest peak of energy loss can lie far higher. Over 8 eV ε₁ often grazes zero, so the plasmon can be many eV wide, and another zero could have counted. Its energy hasn't been tested against measurement."], "caution": "The crystal's structure or ground state is in some doubt; see the notes after the results.", "structure": {"origin_choice": 2, "cell": {"a": 4.773, "b": 6.841, "c": 5.304}, "sites": [["Ca", "2a", 0.25, 0.25, 0.1808], ["Pd", "4e", 0.25, 0.035, 0.6484], ["Bi", "2b", 0.25, 0.75, 0.2602]], "relaxed_in": "r²SCAN", "starting_structure": "a calculated one from the Alexandria database"}, "values": {"unscreened_plasma_energy_of_free_electrons_eV": 4.02, "least_unscreened_plasma_energy_over_polarisations_eV": 2.95, "polarisation_of_plasmon_and_onset": "along a", "lowest_plasmon_eV": 11.34, "interband_onset_eV": null, "reflectance_percent": {"450 nm": 46, "550 nm": 51, "633 nm": 52, "650 nm": 52}, "permittivity_at_633_nm": {"ε1": -0.62, "ε2": 18}, "interband_ε2": {"0.5 eV": 30, "0.75 eV": 18, "1 eV": 16, "1.25 eV": 15, "1.5 eV": 16, "2 eV": 17, "3 eV": 8.1, "5 eV": 7.2}, "plasmonic_quality_−ε1/ε2_at_633_nm": 0.04, "colour_CIELAB": {"L*": 76, "a*": 0, "b*": 5, "C*": 5}, "sunlight_absorbed_by_an_opaque_piece_percent": 48, "daylight_through_a_10_nm_film_percent": 31, "width_of_hyperbolic_range_eV": 0.0, "absorption_of_a_small_sphere_in_water_um2_per_um3": {"400 to 700 nm": 21, "700 to 1350 nm": 7.5}, "mean_interband_ε2_from_800_to_2500_nm": 18}, "ground_state": {"method": "r²SCAN", "program": "dft", "energy_above_hull_meV_per_atom": 20, "magnetic_order": "none"}, "notes_on_the_results": {"notes": ["The free electrons' plasma energy is 4.02 eV (4.8 along a, 4.1 along b and 2.9 along c). The plasmon is given for light polarised along a, where the crystal conducts best. That polarisation's ε₁ first rises through zero at 1.26 eV, but with an ε₂ of 11 that is too damped to count as a plasmon. The lowest zero that is sharp, or has little loss, is the plasmon at 11.34 eV.", "Up to 8 eV, the mean ε₂ of the transitions between bands has a local peak of 19 at 1.8 eV. For light polarised along a, the ε₂ of the transitions between bands is already over 1 at 0.3 eV, the lowest energy that is looked at, so no onset is given. A clear window, in which it stays under 1 just above the plasmon, is looked for only where the plasmon lies under 5 eV.", "At 633 nm, by axis, ε is −3.2 + 20i along a, −3.1 + 18i along b and 4.5 + 15i along c. Depending on the polarisation, it reflects 57% along a, 56% along b and 45% along c, a contrast of 12 points.", "The absorption of a small sphere of it in water has no strong, clear peak between 0.5 and 5 eV, but rises to 63 μm² per μm³ by 5 eV. The sphere's plasmon needs ε₁ near −3.5 and a small ε₂.", "From 4.27 eV to 5.53 eV, ε₁ is negative for one polarisation and positive for another, and that is the widest of several such stretches. But to count as hyperbolic it has to be larger in size than ε₂ in both, and no such range is 0.05 eV wide. Within that stretch it comes nearest at 4.67 eV, where ε is −1.9 + 8.5i along a, 1.4 + 9.5i along b and 1.6 + 7.2i along c.", "The remaining notes are on the crystal's structure and ground state.", "Learned potentials relaxed some other structures of this formula and put them higher, and DFT didn't calculate them, so one may still be lower."]}, "run_times": {"this_property": ["r²SCAN single point with independent-particle optics (8 atoms, 350 k-points, 175-point k-mesh for the optics, 142 bands, k·p interpolation between the k-points): 88 s on 4 vCPUs (AMD EPYC)."]}}